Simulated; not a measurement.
{"material": "amorphous P₁₅Ge₅Te₄₅Se₃₅", "nominal_atomic_percent": {"Ge": 5.0, "P": 15.0, "Se": 35.0, "Te": 45.0}, "how_its_cells_were_made": "A learned potential (a NEP) cooled 6 melts of about 100 atoms (starting temperature 1200 K) at 0.7 K/ps, under 0.3 GPa, and another, PET-MAD, annealed them. VASP, in r²SCAN+rVV10 without spin, then relaxed each glass's atoms and volume at 0 K. The melts were cooled under a load, which was chosen to bring six trial glasses near their measured densities. So fast a quench leaves more disorder than a real glass has, and the composition may really crystallise or unmix.", "cell": "Number 5 of 6. One cell's values scatter about the glass's.", "atoms_in_the_cell": {"Ge": 5, "P": 14, "Se": 34, "Te": 44}, "structure": {"method": "A learned potential's quench, last relaxed in r²SCAN+rVV10 by our DFT code.", "cubic_cell_side_angstrom": 14.602, "positions_angstrom": {"Ge": [[7.29, 2.3, 2.74], [10.12, 7.88, 12.06], [10.33, 13.6, 3.77], [9.46, 4.04, 4.92], [8.24, 5.11, 10.74]], "P": [[5.35, 3.97, 9.87], [7.9, 9.05, 9.99], [12.5, 5.49, 12.49], [1.42, 8.8, 1.42], [2.96, 11.29, 13.95], [0.73, 1.44, 4.36], [3.19, 4.81, 7.63], [11.11, 4.9, 7.54], [13.16, 14.07, 2.35], [2.52, 2.75, 1.47], [14.19, 11.9, 0.74], [4.72, 2.39, 1.14], [0.78, 11.06, 13.68], [3.33, 9.93, 1.06]], "Se": [[10.16, 6.38, 10.22], [2.11, 8.24, 3.55], [9.68, 10.01, 11.09], [8.89, 7.47, 3.53], [7.84, 2.3, 5.05], [9.15, 1.97, 1.37], [8.37, 9.35, 7.77], [9.06, 13.46, 5.79], [14.25, 5.36, 11.01], [2.29, 10.49, 6.3], [3.55, 13.28, 0.18], [0.01, 10.41, 2.38], [13.04, 0.91, 0.56], [0.25, 12.89, 12.42], [6.45, 10.74, 10.59], [5.86, 4.13, 2.07], [5.76, 9.12, 4.97], [12.39, 7.77, 12.88], [0.69, 14.11, 3.14], [2.71, 2.54, 3.72], [5.58, 0.65, 2.29], [8.34, 7.34, 13.57], [11.94, 0.76, 3.79], [11.59, 3.42, 5.86], [1.78, 0.64, 6.2], [11.62, 11.6, 3.59], [5.0, 2.13, 13.6], [9.07, 5.57, 6.7], [6.17, 6.14, 10.08], [5.18, 3.66, 7.57], [2.73, 5.02, 1.13], [11.22, 0.44, 8.43], [10.61, 9.77, 0.51], [3.45, 6.76, 6.69]], "Te": [[8.92, 13.86, 1.55], [8.45, 2.9, 9.38], [2.61, 14.6, 9.61], [13.75, 4.7, 14.54], [13.69, 9.66, 10.16], [6.21, 7.83, 7.16], [0.65, 0.35, 14.05], [13.0, 6.95, 1.48], [13.62, 5.37, 3.62], [9.49, 5.22, 2.56], [1.09, 8.24, 8.97], [2.84, 4.42, 10.12], [6.79, 10.82, 14.19], [1.84, 5.7, 3.71], [8.32, 13.56, 11.38], [14.1, 2.93, 8.49], [5.76, 12.52, 5.08], [0.86, 4.4, 6.67], [8.26, 4.79, 13.32], [2.04, 7.12, 12.89], [3.24, 11.85, 4.29], [3.59, 4.56, 13.06], [12.48, 7.06, 7.36], [8.57, 10.86, 1.73], [3.24, 8.58, 10.67], [5.32, 0.34, 6.29], [4.61, 10.71, 8.73], [13.96, 0.45, 7.15], [6.8, 14.2, 8.58], [12.07, 8.0, 4.85], [8.69, 1.64, 11.88], [4.24, 7.97, 14.41], [6.32, 7.53, 3.08], [12.1, 14.35, 10.74], [10.31, 10.23, 5.4], [14.43, 11.17, 6.27], [11.85, 2.19, 11.93], [11.97, 11.54, 13.98], [0.07, 2.92, 12.09], [5.96, 13.29, 13.33], [13.98, 12.12, 8.8], [5.06, 0.71, 10.47], [2.82, 11.95, 10.46], [10.99, 12.56, 7.34]]}}, "density": {"method": "The volume that VASP's r²SCAN+rVV10 gave after the learned potential's quench.", "known_error": "It was about 4% under the measured density in 32 chalcogenide glasses and films.", "g_per_cm3": 4.85}, "thermal_conductivity": {"method": "Calculated by the harmonic theory of Allen and Feldman, in r²SCAN+rVV10 without spin, by our plane-wave PAW DFT code. That relaxed the cell's atoms again at its volume, to 0.003 eV/Å, and found its force constants by perturbation theory, at 300 eV and Γ. They were interpolated to 4×4×4 wavevectors, with the long-ranged forces of the Born charges. A mode's diffusivity sums its couplings to the others by the heat flux, and we gave that sum's delta function a Gaussian's standard deviation of 0.34 meV, which is four spacings of the lower half of the modes. The modes have Bose–Einstein statistics, and the structure is frozen at every temperature. Anharmonicity, the long free paths of sound waves, any electrons' heat and a film's interfaces are left out.", "known_error": "It usually reads low, and it failed its check on changes. For about 35 chalcogenide glasses and films at room temperature, it gave a median of about 0.75 of the measured value, and 0.6 to 1.15 for eight in ten. Most bulk selenides read about 0.7, as did Ge₂Sb₂Te₅, the best-measured film, while one laboratory's films and two Te-rich glasses mostly read high. It followed the changes among bulk Ge–Ga–Se glasses, but among like tellurides it did worse than assuming none. Other temperatures are unchecked, and many such glasses soften or crystallise below 600 K.", "at_300_k_w_per_m_k": 0.127, "along_x_y_and_z_at_300_k_w_per_m_k": [0.125, 0.134, 0.121], "by_temperature_w_per_m_k": {"100 K": 0.119, "150 K": 0.124, "200 K": 0.126, "250 K": 0.127, "300 K": 0.127, "400 K": 0.128, "500 K": 0.128, "600 K": 0.128}, "notes_on_the_results": {"cautions": ["It had an imaginary mode of 5.3 cm⁻¹ at Γ, and was pushed along that and relaxed again."]}}, "dielectric_response": {"method": "Perturbation theory in r²SCAN+rVV10 by our DFT code, on one shifted k-point, with the ions' part from the harmonic modes at Γ. One soft mode can dominate that part in a cell.", "known_error": "These weren't checked against measurements, and defect levels in a quenched cell's gap can inflate them. In 99 chalcogenide cells the electronic constant was a median 6% above that of a method in VASP, and the static one 9%. In this cell, the program warned that the k-points may be too few for this response.", "electronic_dielectric_constant": 13.1, "static_dielectric_constant": 22.7, "mean_born_charges_e": {"Ge": 2.4, "P": 1.21, "Se": -1.16, "Te": 0.24}}, "run_times": ["r²SCAN+rVV10 relaxation, perturbation theory with a field and Allen–Feldman sums in our DFT code (97 atoms): 2,031 s on 16 vCPUs (AMD EPYC)."]}